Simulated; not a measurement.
{"material": "amorphous Si₅₅H₃₇N₈ at 2.264 g/cm³", "nominal_atomic_percent": {"H": 37.0, "N": 8.0, "Si": 55.0}, "how_its_cells_were_made": "Learned potentials (NEPs) cooled 6 melts of about 137 atoms (starting temperature 2000 to 3000 K) at 4.7 to 25 K/ps, at the stated density. Of several coolings of each, the amorphous one of lowest energy was annealed by the learned potential PET-MAD. The amorphous ones were 6 from NEP89. VASP, in r²SCAN+rVV10 without spin, then relaxed each glass's atoms at 0 K. Springs hindered gas molecules from forming while it was hot. The density is an input. So fast a quench leaves far more dangling bonds than a real film has, and the composition may really crystallise or unmix.", "cell": "Number 1 of 6. One cell's values scatter about the glass's.", "atoms_in_the_cell": {"H": 51, "N": 11, "Si": 76}, "structure": {"method": "A learned potential's quench, last relaxed in r²SCAN+rVV10 by our DFT code.", "cubic_cell_side_angstrom": 11.973, "positions_angstrom": {"H": [[3.5, 0.97, 9.87], [8.59, 4.01, 10.37], [4.8, 2.71, 1.63], [4.13, 4.71, 9.38], [7.58, 10.12, 8.99], [11.82, 10.35, 0.64], [10.32, 6.3, 10.67], [9.8, 0.9, 1.37], [5.22, 4.08, 11.96], [8.91, 10.09, 3.49], [2.53, 4.17, 0.08], [3.54, 10.17, 9.35], [0.12, 6.21, 2.21], [10.69, 8.87, 3.51], [0.83, 5.95, 0.21], [5.87, 10.59, 11.8], [5.13, 6.31, 3.66], [9.3, 4.58, 0.89], [6.68, 7.82, 4.17], [8.69, 8.28, 9.72], [2.62, 5.49, 1.78], [7.36, 9.08, 0.85], [3.54, 5.53, 11.3], [8.7, 2.08, 11.91], [10.26, 10.81, 7.66], [6.36, 8.12, 10.85], [0.89, 5.51, 10.31], [1.74, 8.07, 10.16], [8.95, 8.39, 1.97], [10.57, 10.96, 2.29], [2.9, 1.82, 0.56], [11.14, 7.96, 8.91], [9.26, 10.69, 0.78], [4.64, 4.94, 1.79], [5.89, 7.26, 7.41], [4.11, 2.94, 10.86], [3.29, 11.59, 11.34], [4.97, 0.9, 11.81], [1.51, 7.36, 3.67], [5.85, 9.73, 9.75], [2.99, 11.69, 8.22], [0.06, 8.07, 1.16], [7.91, 9.97, 10.94], [10.54, 6.68, 0.94], [7.98, 0.11, 7.82], [5.18, 8.5, 3.32], [2.01, 10.55, 4.28], [11.61, 10.09, 9.54], [1.09, 9.39, 2.55], [6.95, 10.03, 2.3], [1.9, 10.12, 0.64]], "N": [[6.87, 0.43, 10.16], [7.17, 5.31, 2.32], [7.09, 0.41, 1.17], [2.54, 7.63, 1.28], [3.7, 6.51, 11.08], [4.1, 9.16, 11.65], [0.99, 8.22, 10.82], [5.49, 7.24, 1.16], [5.57, 11.2, 7.69], [8.13, 6.73, 0.1], [10.21, 8.76, 11.27]], "Si": [[3.96, 2.86, 2.85], [0.5, 0.05, 10.0], [3.3, 10.52, 0.39], [10.09, 0.13, 10.03], [9.6, 7.9, 3.21], [7.98, 7.58, 4.85], [2.68, 1.15, 5.67], [0.43, 3.26, 1.73], [10.94, 6.04, 3.13], [4.17, 11.2, 2.44], [2.23, 4.44, 2.71], [5.43, 3.31, 4.56], [6.98, 11.43, 8.71], [6.45, 11.41, 2.49], [3.99, 9.29, 3.72], [6.39, 1.62, 5.84], [9.3, 10.26, 11.34], [10.71, 3.74, 3.17], [6.17, 0.04, 11.7], [0.72, 0.14, 6.41], [7.93, 5.14, 0.75], [1.0, 1.01, 2.08], [6.57, 3.54, 11.69], [2.4, 6.88, 7.99], [11.89, 6.5, 5.2], [1.87, 9.01, 7.28], [8.45, 7.29, 8.67], [2.14, 8.36, 2.79], [7.55, 2.54, 7.71], [1.69, 3.3, 5.91], [3.98, 7.61, 0.38], [6.46, 2.13, 9.74], [3.62, 3.85, 8.26], [1.33, 3.6, 8.18], [0.61, 5.66, 8.85], [8.74, 2.56, 3.08], [3.61, 6.51, 6.01], [4.2, 6.96, 9.49], [11.5, 8.75, 10.11], [5.57, 5.96, 2.29], [10.27, 5.69, 8.49], [10.53, 1.13, 0.09], [8.22, 5.4, 5.54], [2.77, 2.83, 11.45], [9.7, 0.95, 4.46], [7.99, 8.7, 6.88], [10.39, 5.15, 6.28], [9.96, 9.84, 6.56], [4.79, 4.56, 6.38], [8.89, 10.86, 4.76], [11.96, 8.73, 5.89], [11.32, 11.85, 3.21], [4.49, 9.22, 9.96], [4.33, 1.83, 8.98], [9.78, 7.16, 11.76], [6.9, 4.71, 7.3], [4.68, 0.67, 7.06], [3.9, 8.86, 5.97], [0.4, 11.68, 0.29], [10.76, 1.43, 6.47], [9.66, 1.88, 8.47], [7.37, 4.26, 3.74], [2.92, 0.91, 3.37], [5.93, 9.97, 6.49], [1.04, 2.28, 10.06], [6.72, 11.52, 4.84], [11.44, 3.18, 11.52], [1.95, 5.37, 4.87], [7.71, 2.01, 1.07], [1.09, 7.4, 0.35], [6.31, 6.47, 8.62], [9.96, 3.82, 9.81], [6.83, 7.86, 0.25], [11.41, 3.31, 5.36], [1.64, 11.09, 8.25], [0.58, 10.58, 4.68]]}}, "density": {"method": "It's an input.", "g_per_cm3": 2.26}, "pressure": {"method": "The static pressure at that density, in r²SCAN+rVV10 by our DFT code.", "known_error": "It was within 1.5 GPa of VASP's in 19 films. It depends on the quench, and isn't a prediction of a deposited film's stress.", "gpa": 6.8}, "thermal_conductivity": {"method": "Calculated by the harmonic theory of Allen and Feldman, in r²SCAN+rVV10 without spin, by our plane-wave PAW DFT code. That relaxed the cell's atoms again at its volume, to 0.003 eV/Å, and found its force constants by perturbation theory, at 500 eV and the k-point (¼, ¼, ¼). They were interpolated to 4×4×4 wavevectors, with the long-ranged forces of the Born charges. A mode's diffusivity sums its couplings to the others by the heat flux, and we gave that sum's delta function a Gaussian's standard deviation of 1.2 meV, which is four spacings of the lower half of the modes. The modes have Bose–Einstein statistics, and the structure is frozen at every temperature. Anharmonicity, the long free paths of sound waves, any electrons' heat and a film's interfaces are left out.", "known_error": "It failed its check, and can read far too low. For 17 films of silicon nitride, silicon and carbon at room temperature, it gave a median 0.7 of the measured value, and 0.4 to 1.0 for eight in ten. It told them apart no better than one constant does. Hydrogenated silicon came out at a third of the measured value, and a bulk diamond-like carbon at under a tenth. Three carbon films read 0.8 to 1.5 at room temperature, and 0.4 to 0.9 at 100 K.", "cautions": ["Some of these results are doubtful; see the notes after them."], "at_300_k_w_per_m_k": 0.652, "along_x_y_and_z_at_300_k_w_per_m_k": [0.646, 0.618, 0.691], "by_temperature_w_per_m_k": {"100 K": 0.383, "150 K": 0.499, "200 K": 0.571, "250 K": 0.619, "300 K": 0.652, "400 K": 0.692, "500 K": 0.715, "600 K": 0.728}, "notes_on_the_results": {"cautions": ["In this cell, halving or doubling the Gaussian changes the value at 100 K by 14%."]}}, "dielectric_response": {"method": "Perturbation theory in r²SCAN+rVV10 by our DFT code, on a shifted 2×2×2 mesh, with the ions' part from the harmonic modes at Γ. One soft mode can dominate that part in a cell.", "known_error": "These weren't checked against measurements, and defect levels in a quenched cell's gap can inflate them. In 16 cells the electronic constant was a median 7% above that of a method in VASP, and the static one 11%.", "electronic_dielectric_constant": 9.82, "static_dielectric_constant": 11.8, "mean_born_charges_e": {"H": -0.57, "N": -3.0, "Si": 0.82}}, "run_times": ["r²SCAN+rVV10 relaxation, perturbation theory with a field and Allen–Feldman sums in our DFT code (138 atoms): 1,828 s on 16 vCPUs (AMD EPYC)."]}